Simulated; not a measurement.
{"material": "amorphous Si₆₀Na₃₃B₇ oxide", "nominal_atomic_percent": {"B": 2.83, "Na": 13.36, "O": 59.51, "Si": 24.29}, "how_its_cells_were_made": "The learned potential PET-MAD-S 1.6 cooled 6 melts of about 99 atoms (starting temperature 3900 to 4300 K) at 110 to 120 K/ps, with its pressure corrected to DFT's, to 45% of their starting temperature, and then to 300 K in a few ps. VASP, in r²SCAN+rVV10 without spin, then relaxed each glass's atoms and volume at 0 K. Springs kept the hot anions from pairing. So fast a quench leaves more disorder than a real glass has, and the composition may really crystallise or unmix.", "cell": "Number 6 of 6. One cell's values scatter about the glass's.", "atoms_in_the_cell": {"B": 3, "Na": 13, "O": 59, "Si": 24}, "structure": {"method": "A learned potential's quench, last relaxed in r²SCAN+rVV10 by our DFT code.", "cubic_cell_side_angstrom": 11.005, "positions_angstrom": {"B": [[2.88, 8.88, 1.52], [10.81, 6.05, 6.68], [6.78, 1.98, 8.99]], "Na": [[8.4, 2.33, 3.57], [2.44, 4.43, 5.89], [2.86, 8.04, 7.0], [4.18, 2.38, 7.69], [10.82, 8.46, 4.69], [10.47, 7.91, 8.65], [8.56, 4.21, 9.57], [3.64, 10.75, 3.6], [9.29, 1.96, 0.33], [7.77, 10.25, 9.94], [5.45, 5.19, 4.65], [5.02, 7.23, 2.3], [5.03, 6.08, 8.15]], "O": [[1.47, 9.09, 1.56], [9.49, 6.14, 7.28], [6.81, 2.55, 5.16], [10.76, 7.84, 0.04], [8.89, 9.31, 8.21], [4.97, 0.88, 5.93], [8.89, 6.43, 4.8], [8.35, 9.23, 2.78], [4.75, 1.75, 3.5], [10.87, 1.95, 3.81], [5.4, 9.35, 6.33], [7.13, 7.35, 6.71], [3.42, 3.38, 1.8], [5.46, 1.64, 9.39], [1.92, 0.74, 2.62], [10.55, 10.44, 3.36], [4.61, 6.83, 6.0], [0.12, 4.75, 6.26], [1.26, 0.05, 5.12], [3.17, 0.48, 9.7], [7.55, 4.96, 3.12], [1.5, 10.95, 7.7], [1.67, 3.99, 3.68], [8.34, 6.99, 11.0], [8.63, 9.25, 5.43], [2.32, 3.38, 8.0], [4.39, 3.44, 5.62], [8.35, 3.95, 0.8], [6.69, 2.83, 7.83], [10.05, 10.12, 0.84], [0.2, 3.34, 1.56], [1.58, 3.99, 10.4], [8.54, 0.82, 2.08], [10.06, 0.03, 6.58], [6.66, 10.59, 4.39], [7.3, 4.86, 6.25], [0.5, 2.16, 6.48], [4.6, 1.2, 0.88], [0.85, 1.62, 9.62], [3.61, 8.87, 2.61], [9.65, 6.56, 2.27], [9.05, 3.0, 6.51], [10.52, 5.38, 0.04], [5.89, 7.81, 10.82], [4.17, 8.11, 8.79], [1.78, 5.43, 1.55], [0.94, 9.97, 10.05], [0.59, 7.1, 6.6], [10.69, 3.59, 8.55], [6.06, 3.18, 1.92], [7.88, 1.63, 9.58], [6.79, 5.63, 9.36], [6.27, 5.65, 1.0], [3.36, 8.66, 0.23], [7.39, 0.06, 6.87], [3.85, 5.58, 3.28], [5.32, 10.17, 10.27], [10.01, 4.32, 3.68], [6.48, 8.01, 4.33]], "Si": [[4.66, 2.39, 1.98], [9.02, 5.58, 3.41], [6.8, 6.48, 10.67], [1.63, 0.24, 9.31], [2.79, 4.67, 2.61], [7.09, 4.38, 1.6], [0.78, 4.56, 0.63], [8.75, 10.11, 6.88], [9.77, 6.69, 0.64], [8.2, 6.23, 6.3], [0.25, 3.38, 3.19], [7.56, 9.24, 4.17], [0.57, 0.54, 6.5], [10.56, 3.37, 6.94], [5.8, 7.83, 5.86], [4.61, 8.64, 10.19], [1.22, 3.14, 9.08], [0.38, 9.29, 0.41], [5.16, 2.24, 5.0], [6.11, 10.74, 5.93], [0.74, 0.55, 3.6], [7.45, 3.26, 6.49], [9.32, 10.49, 2.26], [4.65, 0.63, 10.37]]}}, "density": {"method": "The volume that VASP's r²SCAN+rVV10 gave after the learned potential's quench.", "known_error": "It was 4% from the measured density (root mean square) in 45 oxide glasses and dense films.", "g_per_cm3": 2.43}, "thermal_conductivity": {"method": "Calculated by the harmonic theory of Allen and Feldman, in r²SCAN+rVV10 without spin, by our plane-wave PAW DFT code. That relaxed the cell's atoms again at its volume, to 0.003 eV/Å, and found its force constants by perturbation theory, at 500 eV and Γ. They were interpolated to 4×4×4 wavevectors, with the long-ranged forces of the Born charges. A mode's diffusivity sums its couplings to the others by the heat flux, and we gave that sum's delta function a Gaussian's standard deviation of 1.4 meV, which is four spacings of the lower half of the modes. The modes have Bose–Einstein statistics, and the structure is frozen at every temperature. Anharmonicity, the long free paths of sound waves, any electrons' heat and a film's interfaces are left out.", "known_error": "It usually reads low, and it failed its check on films. For about 55 bulk oxide glasses at room temperature, it gave a median 0.8 of the measured value, and 0.65 to 1.1 for eight in ten. About a quarter of those were measured as diffusivities, which we multiplied by our own heat capacities. For 19 oxide and nitride films the median was 0.8 too, but that range was 0.5 to 1.6, and it predicted the changes between one laboratory's films no better than assuming none. In–Zn and In–Ga–Zn oxides read 0.45 to 0.75, and no oxide of Hf or Zr could be checked. Other temperatures are nearly unchecked, and the cold values can be much lower still, as Si₃N₄'s was at 100 K.", "at_300_k_w_per_m_k": 0.789, "along_x_y_and_z_at_300_k_w_per_m_k": [0.797, 0.81, 0.76], "by_temperature_w_per_m_k": {"100 K": 0.421, "150 K": 0.566, "200 K": 0.665, "250 K": 0.735, "300 K": 0.789, "400 K": 0.864, "500 K": 0.913, "600 K": 0.945}}, "dielectric_response": {"method": "Perturbation theory in r²SCAN+rVV10 by our DFT code, on a shifted 2×2×2 mesh, with the ions' part from the harmonic modes at Γ. One soft mode can dominate that part in a cell.", "known_error": "These weren't themselves checked against measurements. In 356 oxide cells both constants were a median 2% above those of a method in VASP, whose static constant erred by about 25% against measured oxides. That one was 1.6 to 1.8 times too high for five of nine films with much La or Zr, and only 0.4 to 0.6 of the four highest measured constants, those of Nb₂O₅, SrTa₂O₆, LaLuO₃ and a bismuth borate.", "electronic_dielectric_constant": 2.27, "static_dielectric_constant": 6.12, "mean_born_charges_e": {"B": 2.05, "Na": 1.08, "O": -1.6, "Si": 3.08}}, "run_times": ["r²SCAN+rVV10 relaxation, perturbation theory with a field and Allen–Feldman sums in our DFT code (99 atoms): 390 s on 16 vCPUs (AMD EPYC)."]}